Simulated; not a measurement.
{"formula": "Sc3Te2S2", "space_group": "C2/m", "property": "shifts of the vibrations at Γ with pressure", "method": {"name": "harmonic modes at Γ, from force constants by perturbation theory in r²SCAN, in cells with 2% less and more volume, with the shape and atoms relaxed", "program": "The DFT code, with our own scripts for the modes and their slopes", "known_error": "In our only test on a metal, Sb, the slope was nearly twice the measured one, while in 14 insulators without moments, half of 62 measured slopes, all under 10 cm⁻¹ per GPa, were met within 0.4."}, "notes": ["A Grüneisen parameter is −d ln ν/d ln V, and a slope is that times the frequency over the bulk modulus, both at zero pressure and 0 K.", "In our tests, two codes' Grüneisen parameters differed by up to 0.15 for lines above 170 cm⁻¹, and mostly by up to 0.4 for those from 90 to 150, and none under 90 was compared. For a line near 90 cm⁻¹ that pressure softens fast, they were −5.9 and −4.4.", "In our tests on 20 non-magnetic metals in r²SCAN, 1.5 times the k-points along each axis changed the highest line's Grüneisen parameter by 3% or less in 18, and by 10 and 14% in the other two.", "The cell's angles change too, so the axes' changes needn't add up to the volume's.", "The k-points can move a metal's low modes far: in our tests a denser mesh raised one by half in one metal, and made a large imaginary one real in another.", "The values leave out spin–orbit coupling."], "caution": "Some of these results are doubtful; see the notes after them.", "structure": {"cell": {"a": 12.668, "b": 3.81, "c": 6.984, "beta": 98.27}, "sites": [["Sc", "2a", 0, 0, 0], ["Sc", "4i", 0.2413, 0, 0.7691], ["Te", "4i", 0.1199, 0, 0.3792], ["S", "4i", 0.3714, 0, 0.0984]], "relaxed_in": "r²SCAN", "starting_structure": "a calculated one from the Alexandria database"}, "values": {"highest_mode_slope_cm-1_per_GPa": 6.8, "highest_mode_gruneisen_parameter": 1.37, "least_gruneisen_parameter_of_modes_from_50_cm-1": 0.5, "modes": [{"frequency_cm-1": 73, "symmetry": "Bg", "allowed_in": "Raman", "gruneisen_parameter": 0.5, "slope_cm-1_per_GPa": 0.6, "kinetic_energy_and_motion": "Te 90%"}, {"frequency_cm-1": 98, "symmetry": "Ag", "allowed_in": "Raman", "gruneisen_parameter": 1.6, "slope_cm-1_per_GPa": 2.6, "kinetic_energy_and_motion": "Te 81%, Sc 18%"}, {"frequency_cm-1": 116, "symmetry": "Au", "allowed_in": "infrared", "gruneisen_parameter": 1.1, "slope_cm-1_per_GPa": 2.1, "kinetic_energy_and_motion": "Sc 46%, Te 35%, S 19%"}, {"frequency_cm-1": 137, "symmetry": "Bu", "allowed_in": "infrared", "gruneisen_parameter": 1.4, "slope_cm-1_per_GPa": 3.1, "kinetic_energy_and_motion": "Sc 49%, Te 35%, S 16%"}, {"frequency_cm-1": 137, "symmetry": "Ag", "allowed_in": "Raman", "gruneisen_parameter": 0.7, "slope_cm-1_per_GPa": 1.6, "kinetic_energy_and_motion": "Te 82%, Sc 16%"}, {"frequency_cm-1": 159, "symmetry": "Ag", "allowed_in": "Raman", "gruneisen_parameter": 1.7, "slope_cm-1_per_GPa": 4.4, "kinetic_energy_and_motion": "Sc 52%, S 26%, Te 22%"}, {"frequency_cm-1": 169, "symmetry": "Bu", "allowed_in": "infrared", "gruneisen_parameter": 1.4, "slope_cm-1_per_GPa": 4.0, "kinetic_energy_and_motion": "Sc 59%, Te 26%, S 15%"}, {"frequency_cm-1": 176, "symmetry": "Au", "allowed_in": "infrared", "gruneisen_parameter": 1.67, "slope_cm-1_per_GPa": 4.9, "kinetic_energy_and_motion": "Sc 89%"}, {"frequency_cm-1": 176, "symmetry": "Bg", "allowed_in": "Raman", "gruneisen_parameter": 1.07, "slope_cm-1_per_GPa": 3.1, "kinetic_energy_and_motion": "Sc 77%"}, {"frequency_cm-1": 203, "symmetry": "Bu", "allowed_in": "infrared", "gruneisen_parameter": 1.84, "slope_cm-1_per_GPa": 6.2, "kinetic_energy_and_motion": "Sc 61%, S 26%"}, {"frequency_cm-1": 226, "symmetry": "Bu", "allowed_in": "infrared", "gruneisen_parameter": 1.56, "slope_cm-1_per_GPa": 5.8, "kinetic_energy_and_motion": "Sc 71%, S 17%"}, {"frequency_cm-1": 233, "symmetry": "Ag", "allowed_in": "Raman", "gruneisen_parameter": 0.97, "slope_cm-1_per_GPa": 3.7, "kinetic_energy_and_motion": "S 54%, Sc 37%"}, {"frequency_cm-1": 243, "symmetry": "Ag", "allowed_in": "Raman", "gruneisen_parameter": 1.21, "slope_cm-1_per_GPa": 4.8, "kinetic_energy_and_motion": "Sc 62%, S 33%"}, {"frequency_cm-1": 263, "symmetry": "Bg", "allowed_in": "Raman", "gruneisen_parameter": 1.78, "slope_cm-1_per_GPa": 7.8, "kinetic_energy_and_motion": "S 86%; stretches Sc–S"}, {"frequency_cm-1": 265, "symmetry": "Bu", "allowed_in": "infrared", "gruneisen_parameter": 1.22, "slope_cm-1_per_GPa": 5.3, "kinetic_energy_and_motion": "Sc 52%, S 47%; stretches Sc–S"}, {"frequency_cm-1": 279, "symmetry": "Au", "allowed_in": "infrared", "gruneisen_parameter": 1.96, "slope_cm-1_per_GPa": 9.1, "kinetic_energy_and_motion": "S 64%, Sc 36%; stretches Sc–S"}, {"frequency_cm-1": 294, "symmetry": "Bu", "allowed_in": "infrared", "gruneisen_parameter": 1.46, "slope_cm-1_per_GPa": 7.1, "kinetic_energy_and_motion": "S 51%, Sc 49%; stretches Sc–S"}, {"frequency_cm-1": 299, "symmetry": "Ag", "allowed_in": "Raman", "gruneisen_parameter": 1.37, "slope_cm-1_per_GPa": 6.8, "kinetic_energy_and_motion": "S 83%, Sc 16%; stretches Sc–S"}], "bulk_modulus_GPa": 60, "percent_change_of_axes_for_1_percent_of_volume": {"a": 0.28, "b": 0.33, "c": 0.39}}, "ground_state": {"method": "r²SCAN", "program": "dft", "energy_above_hull_meV_per_atom": 51, "magnetic_order": "none"}, "notes_on_the_results": {"notes": ["If it's really a metal, free electrons largely hide the infrared lines.", "A separate calculation of its harmonic spectrum, by frozen waves, found no imaginary mode at its own wavevectors."]}, "run_times": {"this_property": ["r²SCAN relaxation in a fixed cell, 7 runs (7 atoms, 600 k-points): from 9 s (1 step) to 25 s (4 steps) on 16 vCPUs, summing to 2.1 min.", "r²SCAN DFPT Γ-point phonons with their ground state, 3 runs (7 atoms, 600 k-points): 16 to 23 min each on 16 vCPUs (Intel Xeon), summing to 56 min.", "Together these used 16 vCPU-hours."]}}